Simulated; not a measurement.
{"formula": "MoPdPt", "space_group": "Pmmm", "property": "relaxed structure and formation energy", "method": {"name": "r²SCAN", "program": "dft", "known_error": "On alloys and other crystals with few anions or none in our tests, it missed measured formation enthalpies by 0.05 eV per atom and volumes by 1.5% on average. Its competing phases and elements may have used any of our builds. Put on one zero, their energies agreed within 0.13 meV per atom in nine of ten, but about one magnetic run in fifty ended in another state."}, "notes": ["A learned potential took the relaxation's first steps, and DFT finished it. No distortion of lower symmetry was looked for, except any that an order of spins or orbitals brings, so the crystal may be unstable against one.", "The values with spin–orbit coupling rest on a further run, with no atom moved. All the others leave it out.", "The hull is built from a list of measured and predicted phases of these elements, in the same method. Most of those were relaxed by a learned potential and then loosely by DFT, which in a few left the potential's cell as it was.", "In our tests the cohesive energies of 22 transition metals missed by 0.4 eV per atom on average, and a compound carries its elements' errors in proportion.", "The states at the Fermi level are averaged over about 0.1 eV.", "A label such as Mo1 counts that element's sites, in the structure's order.", "The formation energy is relative to bcc Mo, fcc Pd (ferromagnetic in r²SCAN, unlike the real metal; the moments lower that metal by about 10 meV per Pd atom) and fcc Pt."], "structure": {"cell": {"a": 2.753, "b": 3.945, "c": 8.257}, "sites": [["Mo", "1a", 0, 0, 0], ["Mo", "1h", 0.5, 0.5, 0.5], ["Pd", "2q", 0, 0, 0.337], ["Pt", "2t", 0.5, 0.5, 0.166]], "relaxed_in": "r²SCAN", "before_relaxation": {"source": "a calculated one from the Open Quantum Materials Database", "space_group": "Pmmm", "cell": {"a": 2.773, "b": 3.967, "c": 8.32}, "sites": [["Mo", "1a", 0, 0, 0], ["Mo", "1h", 0.5, 0.5, 0.5], ["Pd", "2q", 0, 0, 0.3369], ["Pt", "2t", 0.5, 0.5, 0.1658]]}}, "values": {"formation_energy_eV_per_atom": -0.249, "energy_above_hull_meV_per_atom": 8, "cohesive_energy_eV_per_atom": 5.39, "band_gap_eV": 0.0, "states_at_fermi_level_per_eV_per_atom": 0.61, "unenhanced_sommerfeld_coefficient_mJ_per_K2_per_mol_of_atoms": 1.45, "density_g_per_cm3": 14.72, "volume_Å3_per_atom": 14.95, "magnetic_order": "none", "formation_energy_with_spin_orbit_eV_per_atom": -0.242, "band_gap_with_spin_orbit_eV": 0.0, "states_at_fermi_level_with_spin_orbit_per_eV_per_atom": 0.62, "dimensions_of_bonding": 3, "is_polar": false, "nearest_neighbours_Å": {"Pd–Pd": 2.69, "Pt–Pt": 2.74, "Mo–Mo": 2.75}, "neighbours": {"Mo1": "2 Mo at 2.75 Å, 8 Pt at 2.77 Å and 2 Pd at 2.78 Å [cuboctahedron]", "Mo2": "2 Mo at 2.75 Å, 8 Pd at 2.76 Å and 2 Pt at 2.76 Å [cuboctahedron]", "Pd": "3 Pd (1 at 2.69 and 2 at 2.75 Å), 5 Mo (4 at 2.76 and 1 at 2.78 Å) and 4 Pt at 2.79 Å [cuboctahedron]", "Pt": "3 Pt (1 at 2.74 and 2 at 2.75 Å), 5 Mo (1 at 2.76 and 4 at 2.77 Å) and 4 Pd at 2.79 Å [cuboctahedron]"}, "lowest_mixture_of_other_formulas": [{"formula": "MoPt", "space_group": "Pmma", "share_of_atoms": 0.5, "formation_energy_eV_per_atom": -0.348, "structure_is_from": "the Materials Project"}, {"formula": "MoPd8", "space_group": "I4/mmm", "share_of_atoms": 0.375, "formation_energy_eV_per_atom": -0.092, "structure_is_from": "Alexandria"}, {"formula": "MoPt2", "space_group": "Immm", "share_of_atoms": 0.125, "formation_energy_eV_per_atom": -0.387, "structure_is_from": "the Materials Project"}], "energy_above_that_mixture_meV_per_atom": 7}, "notes_on_the_results": {"notes": ["The crystal lies 8 meV per atom above another structure of this formula, one from OQMD in space group Imm2. That structure has a formation energy of −0.258 eV per atom and 14.9 Å³ per atom, and is listed with 3 atoms in its primitive cell. On its own mesh of k-points, that structure's gap is zero in r²SCAN.", "No lower state came from starting with parallel or opposed spins."]}, "run_times": {"relaxation_and_ground_state": ["The learned potential PET-MAD, first guess at the structure, which DFT may not use (6 atoms): 10 s on 4 vCPUs (AMD EPYC).", "r²SCAN single point, 12 runs: from 9 s (6 atoms, 324 k-points, light settings) to 65 s (12 atoms, 216 k-points, spin-polarised, light settings) on 4 vCPUs (Intel Xeon), summing to 4.8 min.", "r²SCAN single point (12 atoms, 180 k-points, spin-polarised, light settings): 22 s on 16 vCPUs (Intel Xeon).", "r²SCAN relaxation (6 atoms, 420 k-points, 5 steps): 20 s on 4 vCPUs (Intel Xeon).", "r²SCAN relaxation (6 atoms, 936 k-points, 4 steps): 15 s on 16 vCPUs (Intel Xeon).", "r²SCAN single point with band energies (6 atoms, 480 k-points, bands at 422 k-points): 10 s on 16 vCPUs (Intel Xeon).", "r²SCAN single point with density of states (6 atoms, 216 k-points, 1,728-point k-mesh for the density of states): 18 s on 4 vCPUs (Intel Xeon).", "r²SCAN+SOC single point with density of states (6 atoms, 216 k-points, 1,728-point k-mesh for the density of states): 27 s on 16 vCPUs (Intel Xeon).", "Together these used 42 vCPU-minutes."]}}